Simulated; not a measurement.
{"formula": "Ni3PdN", "space_group": "Pm-3m", "property": "orbital make-up of the electronic states", "method": {"name": "r²SCAN, with Löwdin's projections of the states", "program": "our DFT code", "known_error": "In our tests on 61 crystals, our DFT code and VASP agreed within 0.05 eV on a centre and 1 point on a share nine times in ten, but another choice of orbitals often changes a share by 10 to 60% of itself, and typically moves a centre by 0.1 eV, or by 0.3 for an early metal's d and 0.7 for a metal's p."}, "notes": ["Our DFT code projects the states on free atoms' orbitals, made orthogonal by Löwdin's method, and our own script averages over energy, so counts and shares are approximate.", "A shell's centre is the mean energy of the middle 80% of its filled states, over all its element's atoms, and its marks are the means around their 10% and 90% points. Its count includes its share of the bonds, so a formally empty shell has one too.", "What a shell has below the lowest energy that is counted, as in the 2s bands of N, O and F, is left out, so its count can be short.", "Energies are from the Fermi level, and states are counted down to −12 eV. A shell may have gaps between its marks, so its centre is a mean and needn't be a level. Weight in a distant band can pull a mark far out, and the centre too.", "Densities of states are of both spins, and are converged to about 5%, except beside narrow peaks and in dips. Those at the Fermi level are averaged over about 0.1 eV, so beside a steep edge they take in its tail.", "The rest of the states lies in shells that aren't named, such as most elements' outer s, or in no orbital, as between the atoms. Most metals' empty p shells aren't projected on, so their neighbours' counts and shares take in part of that weight.", "The remaining notes are on the crystal's structure and ground state.", "r²SCAN can give a metal moments that are too large, or that the real one lacks, and can choose the wrong order."], "structure": {"cell": {"a": 3.765}, "sites": [["Ni", "3c", 0, 0.5, 0.5], ["Pd", "1a", 0, 0, 0], ["N", "1b", 0.5, 0.5, 0.5]], "relaxed_in": "r²SCAN", "starting_structure": "a calculated one from the Alexandria database"}, "values": {"filled_shells": {"Ni 3d": {"electrons_per_atom": 8.7, "centre_eV": -1.9, "lower_mark_eV": -4.4, "upper_mark_eV": -0.4}, "Pd 4d": {"electrons_per_atom": 9.4, "centre_eV": -2.68, "lower_mark_eV": -4.2, "upper_mark_eV": -0.7}, "N 2p": {"electrons_per_atom": 4.3, "centre_eV": -6.53, "lower_mark_eV": -7.9, "upper_mark_eV": -2.4}}, "states_at_the_fermi_level_per_eV_per_atom": 1.2, "mean_states_per_eV_per_atom_in_ranges_from_the_fermi_level": {"−1.5 to 0 eV": 1.96, "−0.3 to 0 eV": 1.37, "0 to 0.3 eV": 0.88, "0 to 1.5 eV": 0.4}, "shares_at_the_fermi_level_percent": {"Ni 3d": 76, "Pd 4d": 11, "N 2p": 7, "the rest": 6}, "states_at_the_fermi_level_per_eV_per_atom_of_its_element": {"Ni 3d": 1.51, "Pd 4d": 0.65, "N 2p": 0.43}}, "ground_state": {"method": "r²SCAN", "program": "our DFT code", "energy_above_hull_meV_per_atom": 0, "magnetic_order": "ferromagnetic"}, "notes_on_the_results": {"notes": ["Within 1.5 eV of the Fermi level the density of states, per eV and atom and averaged over about 0.1 eV, is highest (2.52) at −1.15 eV. It stays above half of that from −2.23 to −0.28 eV, which reaches beyond those 1.5 eV. Within 1.5 eV of the Fermi level it is lowest (0.12) at +1.30 eV.", "The remaining notes are on the crystal's structure and ground state.", "The crystal's relaxation began in space group Imma with 10 atoms in the primitive cell, and ended within 0.03 Å of the higher symmetry of space group Pm-3m."]}, "run_times": {"this_property": ["Our DFT code, r²SCAN single point with density of states (10 atoms, 10×10×10 k-mesh, 17×17×17 k-mesh for the density of states, spin-polarised): 89 s on 16 vCPUs (AMD EPYC)."]}}